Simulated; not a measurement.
{"formula": "La3AlVS7", "space_group": "P6_3", "property": "band gap", "method": {"name": "HSE06, without phonons or spin–orbit coupling", "program": "dft", "known_error": "In our tests on 44 magnetic insulators of 3d metals, HSE06 missed the measured gap, mostly an edge of absorption, by 0.7 eV on average, and was usually too wide."}, "notes": ["HSE06's band edges were sought on its k-mesh, at points where the ground state's bands lie at or near their edges, and where its own levels pointed to a narrower gap. So a place that symmetry doesn't fix is usually taken from those bands, and is only rough.", "HSE06 can open a false gap in a magnetic chalcogenide, pnictide or intermetallic compound of V, Cr, Fe, Co or Ni that is really a metal, or make a real gap far too wide: in one of our tests three times the measured one.", "Excitations within a partly filled d shell can absorb light far below this gap.", "Coordinates of k are in the reciprocal axes of the conventional cell.", "The remaining notes are on the crystal's structure and ground state.", "r²SCAN can choose the wrong magnetic order, or give one to a crystal that really has none."], "values": {"band_gap_eV": 2.58, "gap_type": "direct", "valence_top_at": "near k = (0.32, 0.32, 0.5)", "conduction_bottom_at": "near k = (0.32, 0.32, 0.5)", "least_direct_gap_eV": 2.58}, "structure": {"cell": {"a": 10.169, "c": 6.151}, "sites": [["La", "6c", 0.1444, 0.3754, 0], ["Al", "2b", "1/3", "2/3", 0.4223], ["V", "2a", 0, 0, 0.3134], ["S", "2b", "1/3", "2/3", 0.7834], ["S", "6c", 0.0896, 0.2273, 0.5657], ["S", "6c", 0.1006, 0.5795, 0.2786]], "relaxed_in": "r²SCAN", "starting_structure": "a calculated one from the Materials Project"}, "ground_state": {"method": "r²SCAN", "program": "dft", "energy_above_hull_meV_per_atom": 0, "band_gap_eV": 1.55, "magnetic_order": "antiferromagnetic"}, "notes_on_the_results": {"notes": ["The conduction bands are as low at L, to within 0.01 eV."]}, "run_times": {"this_property": ["HSE06 single point with band energies (24 atoms, 16 k-points, bands at 3 k-points, spin-polarised): 7.5 min on 16 vCPUs (AMD EPYC)."]}}